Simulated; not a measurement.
{"formula": "C11H13N2O5PZn", "space_group": "P2_1", "property": "relaxed structure and formation energy", "method": {"name": "r²SCAN+rVV10", "program": "dft", "known_error": "On molecular and organic crystals with hydrogen in our tests, none with a Hubbard U, it put 14 formation energies 0.1 eV per atom below their measured enthalpies, and made volumes 5% too small, on average. Its competing phases and elements may have used any of our builds. Put on one zero, their energies agreed within 0.13 meV per atom in nine of ten, but about one magnetic run in fifty ended in another state."}, "notes": ["The hull is built from a list of measured and predicted phases of these elements, in the same method. Most of those were relaxed by a learned potential and then loosely by DFT, which in a few left the potential's cell as it was.", "The formation energy leaves out zero-point energy, which matters with so much hydrogen, and in our tests those of compounds rich in N–H bonds lay 0.06 to 0.19 eV per atom below their measured enthalpies.", "An organic compound can lie far above the hull and still keep, since its bonds change only over high barriers.", "The groups are judged by their atoms' distances, and leave out bonds to metals.", "A label such as N1 counts that element's sites, in the structure's order.", "The formation energy is relative to N₂ molecules, H₂ molecules, hcp Zn, graphite, black P (measured enthalpies usually start from red P or else from white P, which lies higher) and O₂ molecules.", "Our list of phases has no other structure of this formula, so none was compared.", "The gap in r²SCAN+rVV10 is typically 20 to 30% too narrow, by our tests."], "structure": {"cell": {"a": 9.142, "b": 5.114, "c": 13.678, "beta": 99.61}, "sites": [["N", "2a", 0.0461, 0, 0.396], ["N", "2a", 0.2171, 0.5588, 0.0679], ["H", "2a", 0.0249, 0.3552, 0.5931], ["H", "2a", 0.0321, 0.5714, 0.7578], ["H", "2a", 0.1128, 0.2406, 0.1226], ["H", "2a", 0.1447, 0.8862, 0.6014], ["H", "2a", 0.1734, 0.4991, -0.0033], ["H", "2a", 0.1846, 0.7053, 0.2635], ["H", "2a", 0.22, 0.7595, 0.0696], ["H", "2a", 0.32, 0.4749, 0.2476], ["H", "2a", 0.3252, 0.4949, 0.0853], ["H", "2a", 0.3424, 0.1543, 0.6993], ["H", "2a", 0.3835, 0.625, 0.4452], ["H", "2a", 0.4572, 0.524, 0.6217], ["H", "2a", 0.4613, 0.0004, 0.221], ["Zn", "2a", 0.3309, 0.0889, 0.9096], ["C", "2a", 0.0264, 0.0819, 0.886], ["C", "2a", 0.0458, 0.127, 0.3072], ["C", "2a", 0.1248, 0.4497, 0.1376], ["C", "2a", 0.1511, 0.11, 0.4674], ["C", "2a", 0.1512, 0.3213, 0.3193], ["C", "2a", 0.1943, 0.0477, 0.5674], ["C", "2a", 0.2, 0.4994, 0.2445], ["C", "2a", 0.2189, 0.3159, 0.4215], ["C", "2a", 0.3054, 0.1997, 0.6217], ["C", "2a", 0.3303, 0.4653, 0.478], ["C", "2a", 0.3716, 0.407, 0.5776], ["P", "2a", 0.504, 0.5927, 0.869], ["O", "2a", 0.032, 0.3074, 0.9201], ["O", "2a", 0.1353, 0.9476, 0.8666], ["O", "2a", 0.3575, 0.0345, 0.0543], ["O", "2a", 0.3646, 0.4557, 0.8892], ["O", "2a", 0.4813, 0.8889, 0.8571]], "relaxed_in": "r²SCAN+rVV10", "before_relaxation": {"source": "a measured one from the Crystallography Open Database", "space_group": "P2_1", "cell": {"a": 9.274, "b": 5.209, "c": 13.92, "beta": 100.15}, "sites": [["N", "2a", 0.0428, 0, 0.3914], ["N", "2a", 0.2166, 0.553, 0.0702], ["H", "2a", 0.0156, 0.377, 0.6003], ["H", "2a", 0.018, 0.582, 0.748], ["H", "2a", 0.113, 0.256, 0.127], ["H", "2a", 0.151, 0.919, 0.578], ["H", "2a", 0.183, 0.518, 0.005], ["H", "2a", 0.195, 0.672, 0.258], ["H", "2a", 0.219, 0.719, 0.072], ["H", "2a", 0.309, 0.488, 0.246], ["H", "2a", 0.314, 0.488, 0.08], ["H", "2a", 0.346, 0.156, 0.681], ["H", "2a", 0.364, 0.586, 0.45], ["H", "2a", 0.434, 0.488, 0.615], ["H", "2a", 0.475, 0.004, 0.213], ["Zn", "2a", 0.331, 0.0791, 0.912], ["C", "2a", 0.0254, 0.0823, 0.8873], ["C", "2a", 0.0442, 0.1255, 0.3042], ["C", "2a", 0.1234, 0.4467, 0.1382], ["C", "2a", 0.1483, 0.1009, 0.4627], ["C", "2a", 0.1492, 0.312, 0.3177], ["C", "2a", 0.1915, 0.0418, 0.5615], ["C", "2a", 0.198, 0.4911, 0.2447], ["C", "2a", 0.2173, 0.3027, 0.4185], ["C", "2a", 0.3028, 0.1808, 0.616], ["C", "2a", 0.3299, 0.4443, 0.4766], ["C", "2a", 0.3707, 0.3799, 0.5738], ["P", "2a", 0.4998, 0.5829, 0.8695], ["O", "2a", 0.0304, 0.2984, 0.9209], ["O", "2a", 0.1342, 0.9498, 0.8689], ["O", "2a", 0.3618, 0.028, 0.0561], ["O", "2a", 0.366, 0.4381, 0.8892], ["O", "2a", 0.4739, 0.8711, 0.8594]]}}, "values": {"formation_energy_eV_per_atom": -0.513, "energy_above_hull_meV_per_atom": 164, "cohesive_energy_eV_per_atom": 4.88, "band_gap_eV": 3.51, "gap_is_direct": false, "least_direct_gap_eV": 3.54, "density_g_per_cm3": 1.84, "volume_Å3_per_atom": 9.55, "magnetic_order": "none", "covalent_groups_of_non_metals_per_formula_unit": {"C11H12N2O2": 1, "HPO3": 1}, "dimensions_of_bonding": 1, "is_polar": true, "nearest_neighbours_Å": {"N–H": 1.01, "H–C": 1.08, "C–O": 1.24, "N–C": 1.37, "C–C": 1.38, "H–P": 1.4, "P–O": 1.52, "Zn–O": 1.93}, "neighbours": {"N1": "1 H at 1.01 Å and 2 C at 1.37 and 1.38 Å (C–N–C 109°)", "N2": "3 H (2 at 1.03 and 1 at 1.04 Å) and 1 C at 1.48 Å", "H1": "1 N at 1.01 Å", "H2, H3, H4, H6, H8, H10, H11 and H12": "1 C at 1.08 to 1.10 Å", "H5, H7 and H9": "1 N at 1.03 to 1.04 Å, facing 1 O at 1.81 to 1.92 Å (N–H···O 138 to 169°)", "H13": "1 P at 1.40 Å", "Zn": "4 O (2 at 1.93, 1 at 1.94 and 1 at 1.97 Å) [ZnO₄ tetrahedron, angles 102 to 119°]", "C1": "2 O at 1.24 and 1.27 Å (126° apart) and 1 C at 1.52 Å", "C2": "1 H at 1.08 Å, 1 C at 1.38 Å and 1 N at 1.38 Å (C–C–N 110°)", "C3": "1 H at 1.09 Å, 1 N at 1.48 Å and 2 C at 1.52 and 1.53 Å", "C4": "1 N at 1.37 Å and 2 C at 1.40 and 1.42 Å", "C5 and C8": "3 C at 1.38 to 1.49 Å", "C6, C9, C10 and C11": "1 H at 1.08 Å and 2 C at 1.38 to 1.41 Å (C–C–C 117 to 121°)", "C7": "2 H at 1.10 Å (105° apart) and 2 C at 1.49 and 1.53 Å (C–C–C 115°)", "P": "1 H at 1.40 Å and 3 O (1 at 1.52 and 2 at 1.53 Å)", "O1": "1 C at 1.24 Å", "O2": "1 C at 1.27 Å and 1 Zn at 1.93 Å (C–O–Zn 117°)", "O3, O4 and O5": "1 P at 1.52 to 1.53 Å and 1 Zn at 1.93 to 1.97 Å (P–O–Zn 125 to 129°)"}, "lowest_mixture_of_other_formulas": [{"formula": "NH4Zn(NH3)PO4", "space_group": "P2_1/c", "share_of_atoms": 0.455, "formation_energy_eV_per_atom": -1.19}, {"formula": "C", "share_of_atoms": 0.303}, {"formula": "CH4", "space_group": "I-43m", "share_of_atoms": 0.151, "formation_energy_eV_per_atom": -0.258, "structure_is_from": "the Materials Project"}, {"formula": "H2O", "space_group": "R-3", "share_of_atoms": 0.091, "formation_energy_eV_per_atom": -1.067, "structure_is_from": "the Materials Project"}], "energy_above_that_mixture_meV_per_atom": 164}, "measured": ["Measured at an unlisted temperature: a = 9.274 Å, b = 5.209 Å, c = 13.920 Å and β = 100.15° (Dong et al., Dalton transactions, 2010; COD 7025543). The relaxed volume is 4.8% smaller. In the measured cell, the relaxed fractional coordinates put every atom but H within 0.11 Å of its measured place, and every H within 0.41 Å. A measured place of H is often rough, above all where it was found with X-rays, which hardly see H and put it too near the atom that it is bonded to."], "notes_on_the_results": {"notes": ["DFT reaches this structure both by itself and after a learned potential has taken the relaxation's first steps. No distortion of lower symmetry was looked for, except any that an order of spins or orbitals brings, so the crystal may be unstable against one.", "Through its 4 O, Zn shares corners with 3 P. Through its 3 O, P shares corners with 3 Zn. That count leaves out N and C.", "The strongest bonds, judged by their lengths, form chains, and the shortest contact between those is H–O at 1.81 Å. Between atoms other than H it is N–O at 2.73 Å.", "No moments survive from a start with parallel spins.", "The band gap is indirect, from a point near k = (0.5, 0.46, −0.08) to a point near k = (0, 0.38, 0.08). The least direct gap lies at a point near k = (0.01, 0.43, 0.01). Here k is in the reciprocal axes of the conventional cell."]}, "run_times": {"relaxation_and_ground_state": ["The learned potential PET-MAD, first guess at the structure, which DFT may not use (66 atoms): 47 s on 4 vCPUs (AMD EPYC).", "r²SCAN+rVV10 single point, 2 runs (66 atoms, 18 k-points, spin-polarised): 29 to 41 s each on 16 vCPUs (AMD EPYC).", "r²SCAN+rVV10 relaxation, 4 runs (66 atoms): from 31 s (12 k-points, 6 steps) to 42 s (18 k-points, 13 steps) on 16 vCPUs (AMD EPYC), summing to 2.5 min.", "r²SCAN+rVV10 single point with band energies, 3 runs (66 atoms, 18 k-points): from 34 s (bands at 23 k-points) to 45 s (bands at 49 k-points) on 16 vCPUs (AMD EPYC), summing to 2.0 min.", "Together these used 93 vCPU-minutes."]}}